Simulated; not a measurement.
{"formula": "PdCrF6", "space_group": "P-1", "property": "electronic permittivity and Born charges", "method": {"name": "HSE06 perturbation theory, with the ions held, on the structure from r²SCAN+U (U = 1 eV on Cr), in its magnetic order", "program": "dft", "known_error": "In our tests of HSE06 on 15 magnetic insulators, beside four in which it gave no value or didn't finish, the electronic permittivity was typically 6% from the measured one, and no crystal's mean error was much over 10%, except in two compounds of Eu, whose values were 20 and 51% too high, but no tested crystal had a moment on a 4d or 5d metal."}, "notes": ["The indices and the reflectance, at normal incidence, hold well below the gap and above the vibrations, and the polarisability is by Clausius and Mossotti's relation. A single permittivity is a mean over directions, and the single index and the reflectance follow from the mean electronic permittivity. The principal indices are listed lowest first, and the birefringence is their spread.", "Tensors have x along a and y in the plane of a and b, and a Born tensor is that of the atom at its site's listed position, with a row for each direction of the field. An element's sites are numbered in the structure's order.", "The structure's stability wasn't tested in HSE06.", "The remaining notes are on the crystal's structure and ground state.", "r²SCAN+U can choose the wrong magnetic order, or give one to a crystal that really has none."], "caution": "Some of these results are doubtful; see the notes after them.", "values": {"electronic_permittivity": 3.44, "refractive_index": 1.85, "principal_refractive_indices": [1.823, 1.831, 1.906], "birefringence": 0.083, "reflectance_below_the_gap": 0.09, "electronic_polarisability_Å3_per_formula_unit": 10.3, "electronic_permittivity_tensor": [[3.33, 0.01, -0.03], [0.01, 3.37, -0.07], [-0.03, -0.07, 3.61]], "born_charges_e": [{"site": "Pd", "mean": 3.31, "tensor": [[3.26, 0.38, -0.07], [-0.19, 3.16, 0.06], [-0.08, 0.07, 3.53]]}, {"site": "Cr", "mean": 3.55, "tensor": [[3.36, -0.97, -0.02], [1.17, 3.37, -0.06], [-0.09, -0.07, 3.92]]}, {"site": "F1", "mean": -1.11, "tensor": [[-1.34, -0.35, -0.83], [-0.58, -0.76, -0.54], [-0.92, -0.39, -1.23]]}, {"site": "F2", "mean": -1.1, "tensor": [[-1.33, 0.61, 0.88], [0.35, -0.76, -0.38], [0.8, -0.53, -1.21]]}, {"site": "F3", "mean": -1.22, "tensor": [[-0.64, 0.03, 0], [-0.26, -1.74, 0.93], [0.19, 0.92, -1.29]]}]}, "structure": {"cell": {"a": 4.885, "b": 4.906, "c": 5.301, "alpha": 63.32, "beta": 89.68, "gamma": 61.19}, "sites": [["Pd", "1a", 0, 0, 0], ["Cr", "1f", 0.5, 0, 0.5], ["F", "2i", 0.1105, 0.1503, 0.253], ["F", "2i", 0.2517, 0.1565, 0.7422], ["F", "2i", 0.4269, 0.4607, 0.2674]], "relaxed_in": "r²SCAN+U (U = 1 eV on Cr)", "starting_structure": "a calculated one, made by putting other elements into a structure from the Materials Project or the Crystallography Open Database and relaxing it with the learned potential PET-OMat"}, "ground_state": {"method": "r²SCAN+U", "program": "dft", "energy_above_hull_meV_per_atom": 42, "magnetic_order": "antiferromagnetic"}, "notes_on_the_results": {"notes": ["Where the gap without exact exchange is narrow or closed, as it is here, HSE06's electronic permittivity can be far off.", "The remaining notes are on the crystal's structure and ground state.", "The crystal has moments on Pd, which has no U, and in our tests on such compounds the gap in r²SCAN+U was typically a third of HSE06's."]}, "run_times": {"this_property": ["HSE06 single point (16 atoms, 48 k-points, spin-polarised): 36 s on 16 vCPUs (Intel Xeon).", "HSE06 DFPT permittivity and Born charges with their ground state (16 atoms, 48 k-points, further k-points of its own for the field's response, spin-polarised): 8.4 min on 32 vCPUs (Intel Xeon).", "Together these used 4.6 vCPU-hours."]}}